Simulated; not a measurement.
{"formula": "Ca2CuZn7", "space_group": "P-4m2", "property": "orbital make-up of the electronic states", "method": {"name": "r²SCAN, with Löwdin's projections of the states", "program": "our DFT code", "known_error": "In our tests on 61 crystals, our DFT code and VASP agreed within 0.05 eV on a centre and 1 point on a share nine times in ten, but another choice of orbitals often changes a share by 10 to 60% of itself, and typically moves a centre by 0.1 eV, or by 0.3 for an early metal's d and 0.7 for a metal's p."}, "notes": ["Our DFT code projects the states on free atoms' orbitals, made orthogonal by Löwdin's method, and our own script averages over energy, so counts and shares are approximate.", "A shell's centre is the mean energy of the middle 80% of its filled states, over all its element's atoms, and its marks are the means around their 10% and 90% points. Its count includes its share of the bonds, so a formally empty shell has one too.", "In our tests against measurement (in arXiv:1505.05245 and arXiv:2007.11150), r²SCAN put the d states of Zn and Cd 1.6 to 3.2 eV too high.", "Energies are from the Fermi level, and states are counted down to −12 eV, or −17 for Zn 3d. A shell may have gaps between its marks, so its centre is a mean and needn't be a level. Weight in a distant band can pull a mark far out, and the centre too.", "Densities of states are of both spins, and are converged to about 5%, except beside narrow peaks and in dips. Those at the Fermi level are averaged over about 0.1 eV, so beside a steep edge they take in its tail.", "The empty d shell of Ca is projected on for the shares, and not for the counts.", "The d shell of Ca is wide enough to take in part of the neighbours' states, so its weight at the Fermi level can be too high."], "caution": "Some of these results are doubtful; see the notes after them.", "structure": {"cell": {"a": 4.088, "c": 10.87}, "sites": [["Ca", "2g", 0, 0.5, 0.2477], ["Cu", "1a", 0, 0, 0], ["Zn", "1b", 0.5, 0.5, 0], ["Zn", "1c", 0.5, 0.5, 0.5], ["Zn", "1d", 0, 0, 0.5], ["Zn", "2g", 0, 0.5, 0.6389], ["Zn", "2g", 0, 0.5, 0.8685]], "relaxed_in": "r²SCAN", "starting_structure": "a calculated one from the Alexandria database"}, "values": {"filled_shells": {"Cu 3d": {"electrons_per_atom": 9.8, "centre_eV": -2.99, "lower_mark_eV": -3.6, "upper_mark_eV": -2.4}, "Zn 3d": {"electrons_per_atom": 10.0, "centre_eV": -7.48, "lower_mark_eV": -8.0, "upper_mark_eV": -6.9}}, "states_at_the_fermi_level_per_eV_per_atom": 0.48, "mean_states_per_eV_per_atom_in_ranges_from_the_fermi_level": {"−1.5 to 0 eV": 0.39, "−0.3 to 0 eV": 0.45, "0 to 0.3 eV": 0.45, "0 to 1.5 eV": 0.39}, "shares_at_the_fermi_level_percent": {"Ca 3d": 30, "Cu 3d": 2, "Zn 3d": 1, "the rest": 68}, "states_at_the_fermi_level_per_eV_per_atom_of_its_element": {"Ca 3d": 0.71, "Cu 3d": 0.088, "Zn 3d": 0.008}}, "ground_state": {"method": "r²SCAN", "program": "our DFT code", "energy_above_hull_meV_per_atom": 49, "magnetic_order": "none"}, "notes_on_the_results": {"notes": ["Within 1.5 eV of the Fermi level the density of states, per eV and atom and averaged over about 0.1 eV, is highest (0.48) at the Fermi level. Within 1.5 eV of the Fermi level it is lowest (0.31) at the upper end of that range.", "The rest of the states lies in shells that aren't named, such as most elements' outer s, or in no orbital, as between the atoms. At the Fermi level it is so large that the named shells are a poor description. Most metals' empty p shells aren't projected on, so their neighbours' counts and shares take in part of that weight."]}, "run_times": {"this_property": ["Our DFT code, r²SCAN single point with density of states, 2 runs (10 atoms, 324 k-points, 1,536-point k-mesh for the density of states): 28 s each on 16 vCPUs (AMD EPYC).", "Of these, the runs added for the analysis of the shells (methods run: r²SCAN) used 7.5 vCPU-minutes.", "Of these, the runs added for the analysis of the Fermi level (methods run: r²SCAN) used 7.5 vCPU-minutes.", "A calculation may also rest on runs that weren't added for it."]}}